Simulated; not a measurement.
{"formula": "CoTiF6", "space_group": "C2/m", "property": "lattice thermal conductivity", "of": {"temperature_K": 300}, "method": {"name": "harmonic phonons by finite displacements in r²SCAN+U", "program": "Our DFT code for the forces and phonopy 4.13 for the interpolation, with our own scripts for the force constants and sums", "known_error": "In our tests of r²SCAN, 11 of 136 crystals with a measured structure had an imaginary mode, and in 7 crystals whose lowest mode was at 20i to 73i cm⁻¹, VASP's lay within 9 cm⁻¹ of it."}, "notes": ["Wavevectors q are in the reciprocal axes of the conventional cell.", "The remaining notes are on the crystal's structure and ground state.", "In our tests on five chlorides and bromides, the gap in r²SCAN with a U was up to 1.5 eV too narrow. We have tested no fluoride, whose gap may be several eV too narrow.", "r²SCAN+U can choose the wrong magnetic order, or give one to a crystal that really has none."], "structure": {"cell": {"a": 9.148, "b": 5.543, "c": 5.275, "beta": 124.35}, "sites": [["Co", "2a", 0, 0, 0], ["Ti", "2d", 0, 0.5, 0.5], ["F", "4i", 0.2616, 0, 0.1667], ["F", "8j", 0.0492, 0.2611, 0.3074]], "relaxed_in": "r²SCAN+U (U = 2.3 eV on Co and 1.4 eV on Ti)", "starting_structure": "a calculated one from the Alexandria database"}, "values": {"conductivity_W_per_m_K": null}, "ground_state": {"method": "r²SCAN+U", "program": "our DFT code", "energy_above_hull_meV_per_atom": 0, "magnetic_order": "antiferromagnetic"}, "notes_on_the_results": {"notes": ["No conductivity was calculated, since the Boltzmann equation needs every phonon to be real.", "There are imaginary modes at 2 of the 6 wavevectors that were calculated. The lowest calculated mode is 39i cm⁻¹ at the zone-boundary point q = (1, 0, 0). It has 100% of its kinetic energy on F. F moves furthest. So the crystal would distort at 0 K, unless zero-point motion prevents it. Heat can make such a structure stable, which harmonic phonons can't show."]}, "run_times": {"this_property": ["Our DFT code, r²SCAN+U single point, 69 runs (spin-polarised): from 13 s (16 atoms, 96 k-points) to 1.7 min (32 atoms, 48 k-points) on 16 vCPUs (AMD EPYC), summing to 62 min.", "Our DFT code, PBEsol+U single point, 4 runs (16 atoms, spin-polarised): from 8 s (24 k-points, light settings) to 16 s (48 k-points) on 4 vCPUs (AMD EPYC), summing to 46 s.", "Our DFT code, PBEsol+U single point (16 atoms, 196 k-points, spin-polarised): 15 s on 16 vCPUs (AMD EPYC).", "Our DFT code, PBEsol+U search for the lowest filling of the orbitals, 2 runs (16 atoms, 15 k-points, spin-polarised, light settings): 5 to 77 s each on 4 vCPUs (AMD EPYC).", "Our DFT code, PBEsol+U relaxation (16 atoms, 48 k-points, spin-polarised, 6 steps): 15 s on 16 vCPUs (AMD EPYC).", "Our DFT code, PBEsol+U single point with band energies, 2 runs (16 atoms, 196 k-points, spin-polarised): 12 s (bands at 15 k-points) and 18 s (bands at 79 k-points) on 16 vCPUs (AMD EPYC).", "Our DFT code, PBEsol+U DFPT permittivity and Born charges with their ground state (16 atoms, 64 k-points, further k-points of its own for the field's response, spin-polarised): 88 s on 16 vCPUs (AMD EPYC).", "phonopy, phonon spectrum and thermal properties from given force constants (8 atoms): 3 s on 4 vCPUs (Intel Xeon).", "phonopy, phonon density of states from given force constants (8 atoms): 2 s on 4 vCPUs (Intel Xeon).", "Together these used 17 vCPU-hours."]}}